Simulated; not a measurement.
{"formula": "Pb2TiGeO6", "space_group": "P4mm", "property": "refractive index and optical absorption", "method": {"name": "r²SCAN by independent particles, moved to HSE06's gap, without excitons, local fields, phonons or spin–orbit coupling", "program": "dft", "known_error": "In our tests on 54 crystals with direct gaps over 1.2 eV, it missed the refractive index measured below the gap by 3% on average, while Abbe numbers were about a quarter too high, and absorption near the edge was often only half the measured."}, "notes": ["If p, d or f levels of Pb form a band edge, spin–orbit coupling mixes them, which can shrink the spread between polarisations.", "The onsets share the error of HSE06's gap. In our tests on 25 oxides of early transition metals to which it gave 2 to 4 eV, HSE06 missed the measured gap, mostly an edge of absorption, by 0.4 eV on average, and was usually too wide.", "The remaining notes are on the crystal's structure and ground state.", "The gap in r²SCAN is typically 20 to 30% too narrow, by our tests."], "caution": "Some of these results are doubtful; see the notes after them.", "values": {"refractive_index_at_long_wavelengths": 2.3, "electronic_permittivity": 5.31, "refractive_index_at_589_nm": 2.39, "refractive_index_at_589_nm_by_polarisation": {"across c": 2.41, "along c": 2.36}, "birefringence_at_long_wavelengths": 0.029, "birefringence_at_589_nm": 0.048, "abbe_number": 19, "onset_of_direct_absorption_at_1_per_μm_eV": 3.15, "onset_above_band_gap_eV": 0.06, "onset_of_direct_absorption_at_10_per_μm_eV": 4.02, "direct_absorption_at_589_nm_per_μm": 0, "efficiency_of_an_ideal_solar_cell_0.5_μm_thick_by_direct_absorption_percent": 2.8}, "structure": {"cell": {"a": 5.272, "c": 4.706}, "sites": [["Pb", "2c", 0.5, 0, 0], ["Ti", "1a", 0, 0, 0.4629], ["Ge", "1b", 0.5, 0.5, 0.4626], ["O", "1a", 0, 0, 0.832], ["O", "1b", 0.5, 0.5, 0.8334], ["O", "4d", 0.2556, 0.2556, 0.3534]], "relaxed_in": "r²SCAN", "starting_structure": "a calculated one from the Alexandria database"}, "ground_state": {"method": "r²SCAN", "program": "dft", "energy_above_hull_meV_per_atom": 51, "magnetic_order": "none"}, "notes_on_the_results": {"notes": ["Every transition is moved up by 0.69 eV, which makes the least direct gap 3.10 eV, as in HSE06. That is also its band gap.", "The transition across r²SCAN's least direct gap, at M, is allowed: its Kane energy 2|p|²/m is 1.52 eV, as a mean over polarisations (2.3 across c and 0.00 along c). That is summed over the 2 transitions within about 0.03 eV of the lowest.", "Some polarisation reaches 1 per μm at 3.12 eV, and at 3.84 eV all of them do, a spread of 0.72 eV. By axis, it is first reached at 3.12 eV across c and 3.84 eV along c.", "Up to 10 eV, the mean ε₂, smoothed by 0.1 eV, has peaks of 7.0 at 6.2 eV and 8.9 at 8.1 eV.", "Sunlight (AM1.5G) offers 1.4 mA/cm² above the band gap of 3.10 eV, of which a film 500 nm thick on a mirror, with no reflection at its front, absorbs 1.1. With only the radiative loss of a perfect absorber with that gap, a film's efficiency would be 2.8%.", "Spin–orbit coupling, which is left out, narrows the least direct gap by 0.16 eV, and may move the onsets by as much."]}, "run_times": {"this_property": ["HSE06 single point with band energies (10 atoms, 5×5×5 k-mesh, bands at 4 k-points): 15 s on 16 vCPUs (Intel Xeon).", "r²SCAN single point with independent-particle optics (10 atoms, 128 k-points, 80 bands, k·p interpolation between the k-points): 35 s on 4 vCPUs (Intel Xeon).", "r²SCAN single point with independent-particle optics (10 atoms, 128 k-points, 1 k-point for the optics, 20 empty bands): 18 s on 4 vCPUs (Intel Xeon).", "Together these used 7.5 vCPU-minutes."]}}